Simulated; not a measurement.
{"material": "amorphous Al₀.₅Si₀.₅O₁.₀₇N₀.₄₆ on 4H-SiC", "family": "amorphous insulators on GaN and silicon carbide", "design": {"channel": "4H-SiC", "host": "Al", "guest": "Si", "share": 0.5, "nitrogen": 0.3}, "what": "one periodic stack of amorphous Al₀.₅Si₀.₅O₁.₀₇N₀.₄₆ and 4H-SiC(0001), with two interfaces", "formula": "Al24C120H24N26O57Si144", "method": "Quenched from the melt with the learned potential PET-MAD, and partly relaxed in r²SCAN with the channel's inner planes held. The barriers use this stack's line-up, HSE06 edges for the channel, and dielectric-dependent PBE0 edges for the vibrating glass. The channel is two mirrored halves, whose backs are capped with hydrogen and face each other across a gap.", "check_against_measurements": {"summary": "Barriers for holes were compared with 18 photoemission values from three groups, mostly of simple oxides on GaN. A change of insulator within one group's values was 0.63 eV off, against 1.03 eV for predicting no change, but among the metal oxides alone it was hardly better than predicting no change. Barriers for electrons failed the same check (1.6 eV off, no better than no change), and oxynitrides, the interface's own dipole and the other properties are unchecked.", "properties": {"barrier for holes": {"bar": "missed, with an error in a change of 0.63 eV, where 0.5 was allowed and predicting no change gives 1.03", "least_change_taken_as_resolved": "0.65 eV"}}, "failed": {"barrier for electrons": "an error in a change of 1.63 eV, against a bar of 0.50 and 1.60 for predicting no change"}}, "known_limit": "Against 12 measured cases on GaN and SiC, ten of this method's conduction edges were within about 0.8 eV, as often high as low. MgO's was about 3 eV too low, and that of an oxide of Al and Ti 1.5 eV too high. So a change in the barrier for electrons between insulators was no better than predicting none.", "caveats": ["By our own rule, a cell is partly crystallised if its cations' strongest Bragg peak is over half a perfect crystal's. Glassy ones have 0.15 to 0.4 of it, and some lie between.", "The hybrid's gaps of these glasses can miss those of real films by about 2 eV either way. Silica's is 9.9 eV against a measured 8.9 (Afanas'ev and Stesmans, 2000), and MgO's barriers on GaN are 2.3 eV for holes and 0.1 for electrons, against a measured 1.2 and 2.8 (Supardan and colleagues, 2019)."], "against_photoemission": "This very pair wasn't compared. In the check's Al₂O₃ on 4H-SiC, the insulator's conduction edge over the channel's valence edge is 0.82 eV below one group's measured value, and the barrier for holes is 0.71 eV above one group's measured value. In the check's Al₂Hf₂O₇ on 4H-SiC, the insulator's conduction edge over the channel's valence edge is 0.24 eV below one group's measured value, and the barrier for holes is 1.01 eV above one group's measured value. In the check's SiO₂ on 4H-SiC, the insulator's conduction edge over the channel's valence edge is 0.13 eV above one group's measured value, and the barrier for holes is 0.88 eV above one group's measured value. Nitrogen moves the valence edge, and this design may miss by another amount.", "quench_ps": 13.8, "partly_crystallised": false, "strongest_bragg_peak_of_the_cations": 0.255, "barriers_ev": {"electrons": 0.272, "holes": 3.004}, "r2scan_gap_at_one_k_point_ev": 0.871, "largest_force_left_ev_angstrom": 0.116, "structure_from_learned_potential": {"lattice_angstrom": [[9.228, 5.328, 0.0], [-9.228, 5.328, 0.0], [0.0, 0.0, 45.048]], "sites_fractional": [["Si", 0.9943, 0.4985, 0.605], ["Si", 0.1599, 0.8339, 0.6086], ["Si", 0.0014, 0.9992, 0.6092], ["Si", 0.1599, 0.3332, 0.6094], ["Si", 0.3283, 0.6671, 0.6068], ["Si", 0.3304, 0.1719, 0.6099], ["Si", 0.4942, 0.504, 0.6083], ["Si", 0.6676, 0.8317, 0.611], ["Si", 0.4964, 0.9969, 0.6067], ["Si", 0.6581, 0.3276, 0.6083], ["Si", 0.835, 0.6645, 0.6067], ["Si", 0.8315, 0.1663, 0.6058], ["C", 0.163, 0.6674, 0.5937], ["C", 0.3317, 0.0028, 0.5951], ["C", 0.1647, 0.1688, 0.5951], ["C", 0.3263, 0.4994, 0.5942], ["C", 0.5005, 0.8314, 0.5944], ["C", 0.4967, 0.3364, 0.595], ["C", 0.6655, 0.6674, 0.5954], ["C", 0.8315, 0.9982, 0.5957], ["C", 0.6634, 0.1638, 0.594], ["C", 0.8255, 0.4932, 0.5932], ["C", 0.9977, 0.8344, 0.593], ["C", 0.9966, 0.3311, 0.593], ["Si", 0.1663, 0.6671, 0.5521], ["Si", 0.3326, 0.0008, 0.5529], ["Si", 0.1666, 0.167, 0.553], ["Si", 0.3316, 0.4995, 0.5524], ["Si", 0.5006, 0.8328, 0.5524], ["Si", 0.4994, 0.3341, 0.5528], ["Si", 0.6665, 0.6674, 0.5529], ["Si", 0.8327, 0.9988, 0.5528], ["Si", 0.6661, 0.1663, 0.5519], ["Si", 0.8313, 0.4986, 0.5518], ["Si", 0.0001, 0.834, 0.5521], ["Si", 0.9999, 0.3326, 0.5516], ["C", 0.1667, 0.5, 0.5386], ["C", 0.3333, 0.8333, 0.5386], ["C", 0.1667, 1.0, 0.5386], ["C", 0.3333, 0.3333, 0.5386], ["C", 0.5, 0.6667, 0.5386], ["C", 0.5, 0.1667, 0.5386], ["C", 0.6667, 0.5, 0.5386], ["C", 0.8333, 0.8333, 0.5386], ["C", 0.6667, 1.0, 0.5386], ["C", 0.8333, 0.3333, 0.5386], ["C", 0.0, 0.6667, 0.5386], ["C", 0.0, 0.1667, 0.5386], ["Si", 0.1667, 0.5, 0.4966], ["Si", 0.3333, 0.8333, 0.4966], ["Si", 0.1667, 1.0, 0.4966], ["Si", 0.3333, 0.3333, 0.4966], ["Si", 0.5, 0.6667, 0.4966], ["Si", 0.5, 0.1667, 0.4966], ["Si", 0.6667, 0.5, 0.4966], ["Si", 0.8333, 0.8333, 0.4966], ["Si", 0.6667, 1.0, 0.4966], ["Si", 0.8333, 0.3333, 0.4966], ["Si", 0.0, 0.6667, 0.4966], ["Si", 0.0, 0.1667, 0.4966], ["C", 0.1667, 0.6667, 0.4826], ["C", 0.3333, 0.0, 0.4826], ["C", 0.1667, 0.1667, 0.4826], ["C", 0.3333, 0.5, 0.4826], ["C", 0.5, 0.8333, 0.4826], ["C", 0.5, 0.3333, 0.4826], ["C", 0.6667, 0.6667, 0.4826], ["C", 0.8333, 0.0, 0.4826], ["C", 0.6667, 0.1667, 0.4826], ["C", 0.8333, 0.5, 0.4826], ["C", 0.0, 0.8333, 0.4826], ["C", 0.0, 0.3333, 0.4826], ["Si", 0.1667, 0.6667, 0.4406], ["Si", 0.3333, 0.0, 0.4406], ["Si", 0.1667, 0.1667, 0.4406], ["Si", 0.3333, 0.5, 0.4406], ["Si", 0.5, 0.8333, 0.4406], ["Si", 0.5, 0.3333, 0.4406], ["Si", 0.6667, 0.6667, 0.4406], ["Si", 0.8333, 0.0, 0.4406], ["Si", 0.6667, 0.1667, 0.4406], ["Si", 0.8333, 0.5, 0.4406], ["Si", 0.0, 0.8333, 0.4406], ["Si", 0.0, 0.3333, 0.4406], ["C", 1.0, 0.5, 0.4268], ["C", 0.1667, 0.8333, 0.4268], ["C", 0.0, 0.0, 0.4268], ["C", 0.1667, 0.3333, 0.4268], ["C", 0.3333, 0.6667, 0.4268], ["C", 0.3333, 0.1667, 0.4268], ["C", 0.5, 0.5, 0.4268], ["C", 0.6667, 0.8333, 0.4268], ["C", 0.5, 1.0, 0.4268], ["C", 0.6667, 0.3333, 0.4268], ["C", 0.8333, 0.6667, 0.4268], ["C", 0.8333, 0.1667, 0.4268], ["Si", 1.0, 0.5, 0.3848], ["Si", 0.1667, 0.8333, 0.3848], ["Si", 0.0, 0.0, 0.3848], ["Si", 0.1667, 0.3333, 0.3848], ["Si", 0.3333, 0.6667, 0.3848], ["Si", 0.3333, 0.1667, 0.3848], ["Si", 0.5, 0.5, 0.3848], ["Si", 0.6667, 0.8333, 0.3848], ["Si", 0.5, 1.0, 0.3848], ["Si", 0.6667, 0.3333, 0.3848], ["Si", 0.8333, 0.6667, 0.3848], ["Si", 0.8333, 0.1667, 0.3848], ["C", 0.1667, 0.6667, 0.3708], ["C", 0.3333, 0.0, 0.3708], ["C", 0.1667, 0.1667, 0.3708], ["C", 0.3333, 0.5, 0.3708], ["C", 0.5, 0.8333, 0.3708], ["C", 0.5, 0.3333, 0.3708], ["C", 0.6667, 0.6667, 0.3708], ["C", 0.8333, 0.0, 0.3708], ["C", 0.6667, 0.1667, 0.3708], ["C", 0.8333, 0.5, 0.3708], ["C", 0.0, 0.8333, 0.3708], ["C", 0.0, 0.3333, 0.3708], ["H", 0.1667, 0.6667, 0.347], ["H", 0.3333, 0.0, 0.347], ["H", 0.1667, 0.1667, 0.347], ["H", 0.3333, 0.5, 0.347], ["H", 0.5, 0.8333, 0.347], ["H", 0.5, 0.3333, 0.347], ["H", 0.6667, 0.6667, 0.347], ["H", 0.8333, 0.0, 0.347], ["H", 0.6667, 0.1667, 0.347], ["H", 0.8333, 0.5, 0.347], ["H", 0.0, 0.8333, 0.347], ["H", 0.0, 0.3333, 0.347], ["Si", 0.0057, 0.506, 0.0016], ["Si", 0.172, 0.8434, 0.9983], ["Si", 0.0007, 0.003, 0.9995], ["Si", 0.1749, 0.3433, 0.9993], ["Si", 0.3381, 0.6753, 0.9999], ["Si", 0.3391, 0.1759, 0.9974], ["Si", 0.5102, 0.5148, 0.9975], ["Si", 0.6716, 0.8456, 0.0013], ["Si", 0.5067, 0.0192, 0.9964], ["Si", 0.6758, 0.3429, 0.0004], ["Si", 0.8408, 0.6739, 0.0006], ["Si", 0.8426, 0.1734, 0.9971], ["C", 0.171, 0.6753, 0.0135], ["C", 0.3381, 0.0091, 0.0125], ["C", 0.1716, 0.1726, 0.0124], ["C", 0.3416, 0.5089, 0.0135], ["C", 0.5029, 0.8459, 0.0126], ["C", 0.5057, 0.3426, 0.012], ["C", 0.6741, 0.6766, 0.0137], ["C", 0.8377, 0.0077, 0.0148], ["C", 0.6739, 0.1748, 0.0126], ["C", 0.8389, 0.5071, 0.0154], ["C", 0.0059, 0.8388, 0.0139], ["C", 0.0062, 0.3398, 0.0139], ["Si", 0.1673, 0.6684, 0.0556], ["Si", 0.3343, 0.0016, 0.0549], ["Si", 0.1677, 0.1676, 0.0549], ["Si", 0.3349, 0.5013, 0.0553], ["Si", 0.5003, 0.8365, 0.0552], ["Si", 0.5004, 0.3349, 0.0549], ["Si", 0.6679, 0.6681, 0.0557], ["Si", 0.8343, 0.0016, 0.0558], ["Si", 0.6678, 0.1674, 0.055], ["Si", 0.834, 0.5008, 0.0565], ["Si", 0.0011, 0.8342, 0.0557], ["Si", 0.0005, 0.3337, 0.0555], ["C", 0.1667, 0.5, 0.0697], ["C", 0.3333, 0.8333, 0.0697], ["C", 0.1667, 1.0, 0.0697], ["C", 0.3333, 0.3333, 0.0697], ["C", 0.5, 0.6667, 0.0697], ["C", 0.5, 0.1667, 0.0697], ["C", 0.6667, 0.5, 0.0697], ["C", 0.8333, 0.8333, 0.0697], ["C", 0.6667, 1.0, 0.0697], ["C", 0.8333, 0.3333, 0.0697], ["C", 0.0, 0.6667, 0.0697], ["C", 0.0, 0.1667, 0.0697], ["Si", 0.1667, 0.5, 0.1118], ["Si", 0.3333, 0.8333, 0.1118], ["Si", 0.1667, 1.0, 0.1118], ["Si", 0.3333, 0.3333, 0.1118], ["Si", 0.5, 0.6667, 0.1118], ["Si", 0.5, 0.1667, 0.1118], ["Si", 0.6667, 0.5, 0.1118], ["Si", 0.8333, 0.8333, 0.1118], ["Si", 0.6667, 1.0, 0.1118], ["Si", 0.8333, 0.3333, 0.1118], ["Si", 0.0, 0.6667, 0.1118], ["Si", 0.0, 0.1667, 0.1118], ["C", 0.1667, 0.6667, 0.1258], ["C", 0.3333, 0.0, 0.1258], ["C", 0.1667, 0.1667, 0.1258], ["C", 0.3333, 0.5, 0.1258], ["C", 0.5, 0.8333, 0.1258], ["C", 0.5, 0.3333, 0.1258], ["C", 0.6667, 0.6667, 0.1258], ["C", 0.8333, 0.0, 0.1258], ["C", 0.6667, 0.1667, 0.1258], ["C", 0.8333, 0.5, 0.1258], ["C", 0.0, 0.8333, 0.1258], ["C", 0.0, 0.3333, 0.1258], ["Si", 0.1667, 0.6667, 0.1677], ["Si", 0.3333, 0.0, 0.1677], ["Si", 0.1667, 0.1667, 0.1677], ["Si", 0.3333, 0.5, 0.1677], ["Si", 0.5, 0.8333, 0.1677], ["Si", 0.5, 0.3333, 0.1677], ["Si", 0.6667, 0.6667, 0.1677], ["Si", 0.8333, 0.0, 0.1677], ["Si", 0.6667, 0.1667, 0.1677], ["Si", 0.8333, 0.5, 0.1677], ["Si", 0.0, 0.8333, 0.1677], ["Si", 0.0, 0.3333, 0.1677], ["C", 1.0, 0.5, 0.1815], ["C", 0.1667, 0.8333, 0.1815], ["C", 0.0, 0.0, 0.1815], ["C", 0.1667, 0.3333, 0.1815], ["C", 0.3333, 0.6667, 0.1815], ["C", 0.3333, 0.1667, 0.1815], ["C", 0.5, 0.5, 0.1815], ["C", 0.6667, 0.8333, 0.1815], ["C", 0.5, 1.0, 0.1815], ["C", 0.6667, 0.3333, 0.1815], ["C", 0.8333, 0.6667, 0.1815], ["C", 0.8333, 0.1667, 0.1815], ["Si", 1.0, 0.5, 0.2236], ["Si", 0.1667, 0.8333, 0.2236], ["Si", 0.0, 0.0, 0.2236], ["Si", 0.1667, 0.3333, 0.2236], ["Si", 0.3333, 0.6667, 0.2236], ["Si", 0.3333, 0.1667, 0.2236], ["Si", 0.5, 0.5, 0.2236], ["Si", 0.6667, 0.8333, 0.2236], ["Si", 0.5, 1.0, 0.2236], ["Si", 0.6667, 0.3333, 0.2236], ["Si", 0.8333, 0.6667, 0.2236], ["Si", 0.8333, 0.1667, 0.2236], ["C", 0.1667, 0.6667, 0.2376], ["C", 0.3333, 0.0, 0.2376], ["C", 0.1667, 0.1667, 0.2376], ["C", 0.3333, 0.5, 0.2376], ["C", 0.5, 0.8333, 0.2376], ["C", 0.5, 0.3333, 0.2376], ["C", 0.6667, 0.6667, 0.2376], ["C", 0.8333, 0.0, 0.2376], ["C", 0.6667, 0.1667, 0.2376], ["C", 0.8333, 0.5, 0.2376], ["C", 0.0, 0.8333, 0.2376], ["C", 0.0, 0.3333, 0.2376], ["H", 0.1667, 0.6667, 0.2613], ["H", 0.3333, 0.0, 0.2613], ["H", 0.1667, 0.1667, 0.2613], ["H", 0.3333, 0.5, 0.2613], ["H", 0.5, 0.8333, 0.2613], ["H", 0.5, 0.3333, 0.2613], ["H", 0.6667, 0.6667, 0.2613], ["H", 0.8333, 0.0, 0.2613], ["H", 0.6667, 0.1667, 0.2613], ["H", 0.8333, 0.5, 0.2613], ["H", 0.0, 0.8333, 0.2613], ["H", 0.0, 0.3333, 0.2613], ["O", 0.2416, 0.0127, 0.739], ["N", 0.9407, 0.5469, 0.8032], ["Al", 0.8932, 0.4263, 0.835], ["Si", 0.1247, 0.4516, 0.8777], ["N", 0.7658, 0.1793, 0.761], ["O", 0.8335, 0.1779, 0.6445], ["Al", 0.9709, 0.7386, 0.671], ["N", 0.3359, 0.7211, 0.8034], ["N", 0.829, 0.9293, 0.7985], ["O", 0.5098, 0.0594, 0.96], ["O", 0.8639, 0.5081, 0.9165], ["O", 0.4552, 0.9649, 0.7496], ["Al", 0.3857, 0.0747, 0.7644], ["Si", 0.6636, 0.5195, 0.7064], ["O", 0.0889, 0.9366, 0.8042], ["N", 0.3418, 0.0082, 0.9116], ["O", 0.756, 0.4343, 0.7184], ["N", 0.0329, 0.5363, 0.8634], ["Si", 0.4928, 0.2445, 0.6679], ["N", 0.0888, 0.2927, 0.8618], ["Si", 0.1854, 0.8621, 0.9259], ["Si", 0.173, 0.1271, 0.7356], ["O", 0.2503, 0.0407, 0.8562], ["O", 0.3389, 0.8572, 0.8605], ["Si", 0.4481, 0.1424, 0.9373], ["O", 0.8473, 0.6521, 0.9639], ["Al", 0.7629, 0.8888, 0.8371], ["N", 0.3324, 0.8422, 0.7003], ["O", 0.5174, 0.2383, 0.7495], ["O", 0.9819, 0.9809, 0.9645], ["Si", 0.4801, 0.999, 0.7108], ["O", 0.7859, 0.2457, 0.8244], ["Al", 0.2705, 0.3712, 0.8463], ["Si", 0.9004, 0.5585, 0.8829], ["O", 0.3539, 0.1815, 0.9607], ["O", 0.7891, 0.1418, 0.8777], ["O", 0.3377, 0.6875, 0.6445], ["N", 0.1359, 0.3365, 0.648], ["O", 0.2617, 0.4393, 0.8058], ["Al", 0.6053, 0.7032, 0.9401], ["O", 0.458, 0.1248, 0.6932], ["O", 0.346, 0.5148, 0.6937], ["Si", 0.8056, 0.5854, 0.795], ["O", 0.3363, 0.6802, 0.9643], ["N", 0.7635, 0.8166, 0.916], ["O", 0.4987, 0.983, 0.644], ["O", 0.0749, 0.8925, 0.6945], ["Al", 0.2724, 0.6991, 0.8424], ["Si", 0.9539, 0.9008, 0.7811], ["N", 0.5525, 0.5207, 0.7335], ["N", 0.8584, 0.1654, 0.9599], ["O", 0.8372, 0.9665, 0.7005], ["O", 0.6279, 0.2872, 0.6442], ["O", 0.0237, 0.6437, 0.6996], ["O", 0.4483, 0.6529, 0.9152], ["N", 0.9714, 0.4702, 0.7486], ["O", 0.5172, 0.5722, 0.7993], ["N", 0.3314, 0.1898, 0.6485], ["Al", 0.6701, 0.0185, 0.6628], ["O", 0.1878, 0.7177, 0.9152], ["O", 0.9834, 0.4761, 0.6408], ["N", 0.6585, 0.8359, 0.6512], ["O", 0.0164, 0.0138, 0.7525], ["Si", 0.4519, 0.5947, 0.7239], ["N", 0.9057, 0.7175, 0.7693], ["O", 0.9327, 0.3639, 0.6899], ["O", 0.0556, 0.8798, 0.9107], ["Si", 0.2312, 0.0567, 0.8216], ["Si", 0.6817, 0.1268, 0.8516], ["Si", 0.7337, 0.8097, 0.6873], ["Si", 0.5823, 0.5736, 0.833], ["O", 0.5322, 0.5457, 0.9619], ["O", 0.9019, 0.9491, 0.8659], ["Al", 0.0305, 0.2778, 0.9409], ["O", 0.9856, 0.2337, 0.7285], ["Si", 0.0146, 0.629, 0.7704], ["O", 0.1814, 0.3561, 0.9635], ["O", 0.1286, 0.445, 0.9143], ["N", 0.5365, 0.1432, 0.8609], ["N", 0.6503, 0.0519, 0.7009], ["O", 0.2192, 0.2082, 0.8203], ["N", 0.2761, 0.2669, 0.7618], ["O", 0.7613, 0.429, 0.8628], ["N", 0.0089, 0.249, 0.7884], ["O", 0.4713, 0.5194, 0.6437], ["O", 0.1764, 0.8564, 0.9619], ["Al", 0.9478, 0.1307, 0.8798], ["O", 0.5385, 0.2808, 0.9144], ["Al", 0.8471, 0.9909, 0.9437], ["Si", 0.8997, 0.8341, 0.8956], ["N", 0.1582, 0.8328, 0.6459], ["Al", 0.1547, 0.0459, 0.6709], ["Al", 0.5746, 0.3204, 0.877], ["O", 0.0111, 0.9984, 0.6449], ["Al", 0.8112, 0.1053, 0.7986], ["N", 0.4781, 0.4388, 0.8578], ["Al", 0.4851, 0.3812, 0.7615], ["Al", 0.4697, 0.6139, 0.8793], ["Al", 0.8077, 0.0873, 0.7229], ["Al", 0.268, 0.6218, 0.93], ["O", 0.7462, 0.6219, 0.8243], ["O", 0.6737, 0.9938, 0.8302], ["N", 0.2963, 0.5597, 0.8615], ["N", 0.7789, 0.682, 0.6918], ["Si", 0.1766, 0.2757, 0.7906], ["O", 0.6055, 0.7208, 0.8507], ["O", 0.8546, 0.6553, 0.6412], ["Si", 0.8478, 0.5074, 0.9522], ["N", 0.1954, 0.1837, 0.7002], ["Si", 0.3783, 0.5978, 0.7908], ["Si", 0.9833, 0.341, 0.6575], ["Si", 0.9536, 0.298, 0.758], ["Al", 0.2698, 0.3378, 0.6761], ["Al", 0.4649, 0.6548, 0.6649], ["O", 0.6723, 0.4363, 0.7798], ["O", 0.9917, 0.5059, 0.9646], ["Al", 0.1701, 0.8354, 0.7179], ["O", 0.7016, 0.3658, 0.9639], ["N", 0.3807, 0.6326, 0.7533], ["Si", 0.9316, 0.482, 0.7121], ["O", 0.9877, 0.1289, 0.9164], ["O", 0.3664, 0.0788, 0.8016], ["O", 0.5598, 0.7369, 0.7012], ["O", 0.6724, 0.8547, 0.9647], ["O", 0.1687, 0.749, 0.755], ["Al", 0.7054, 0.3149, 0.7556], ["Si", 0.3706, 0.0095, 0.8741], ["Al", 0.3148, 0.8342, 0.6608], ["O", 0.5433, 0.3978, 0.684], ["O", 0.8839, 0.6971, 0.8753], ["Al", 0.347, 0.7814, 0.7642]]}, "structure_after_r2scan": {"lattice_angstrom": [[9.228, 5.328, 0.0], [-9.228, 5.328, 0.0], [0.0, 0.0, 45.048]], "sites_fractional": [["Si", 0.9918, 0.4938, 0.606], ["Si", 0.159, 0.8322, 0.6093], ["Si", 0.9981, 0.9941, 0.6097], ["Si", 0.1581, 0.3277, 0.6097], ["Si", 0.3267, 0.662, 0.607], ["Si", 0.3283, 0.1677, 0.6099], ["Si", 0.4938, 0.4991, 0.6085], ["Si", 0.6653, 0.8257, 0.6115], ["Si", 0.4947, 0.9924, 0.6068], ["Si", 0.6557, 0.3227, 0.6086], ["Si", 0.8338, 0.6603, 0.6071], ["Si", 0.8289, 0.1615, 0.6059], ["C", 0.161, 0.664, 0.5947], ["C", 0.3307, 0.9996, 0.5953], ["C", 0.1621, 0.164, 0.5952], ["C", 0.3255, 0.4952, 0.5946], ["C", 0.4982, 0.8269, 0.5947], ["C", 0.4952, 0.3324, 0.5951], ["C", 0.6648, 0.6631, 0.5956], ["C", 0.8294, 0.9941, 0.5961], ["C", 0.6617, 0.1599, 0.5941], ["C", 0.824, 0.4893, 0.5937], ["C", 0.9961, 0.8306, 0.5934], ["C", 0.9949, 0.3278, 0.5934], ["Si", 0.1656, 0.6666, 0.5524], ["Si", 0.3325, 0.0002, 0.5528], ["Si", 0.1661, 0.1662, 0.553], ["Si", 0.3314, 0.4986, 0.5525], ["Si", 0.5004, 0.8319, 0.5525], ["Si", 0.4992, 0.3335, 0.5528], ["Si", 0.6664, 0.6667, 0.553], ["Si", 0.8324, 0.998, 0.5529], ["Si", 0.6658, 0.1657, 0.552], ["Si", 0.831, 0.4976, 0.5521], ["Si", 1.0, 0.8335, 0.5523], ["Si", 0.9995, 0.3321, 0.5518], ["C", 0.1667, 0.5, 0.5386], ["C", 0.3333, 0.8333, 0.5386], ["C", 0.1667, 1.0, 0.5386], ["C", 0.3333, 0.3333, 0.5386], ["C", 0.5, 0.6667, 0.5386], ["C", 0.5, 0.1667, 0.5386], ["C", 0.6667, 0.5, 0.5386], ["C", 0.8333, 0.8333, 0.5386], ["C", 0.6667, 1.0, 0.5386], ["C", 0.8333, 0.3333, 0.5386], ["C", 0.0, 0.6667, 0.5386], ["C", 0.0, 0.1667, 0.5386], ["Si", 0.1667, 0.5, 0.4966], ["Si", 0.3333, 0.8333, 0.4966], ["Si", 0.1667, 1.0, 0.4966], ["Si", 0.3333, 0.3333, 0.4966], ["Si", 0.5, 0.6667, 0.4966], ["Si", 0.5, 0.1667, 0.4966], ["Si", 0.6667, 0.5, 0.4966], ["Si", 0.8333, 0.8333, 0.4966], ["Si", 0.6667, 1.0, 0.4966], ["Si", 0.8333, 0.3333, 0.4966], ["Si", 0.0, 0.6667, 0.4966], ["Si", 0.0, 0.1667, 0.4966], ["C", 0.1667, 0.6667, 0.4826], ["C", 0.3333, 0.0, 0.4826], ["C", 0.1667, 0.1667, 0.4826], ["C", 0.3333, 0.5, 0.4826], ["C", 0.5, 0.8333, 0.4826], ["C", 0.5, 0.3333, 0.4826], ["C", 0.6667, 0.6667, 0.4826], ["C", 0.8333, 0.0, 0.4826], ["C", 0.6667, 0.1667, 0.4826], ["C", 0.8333, 0.5, 0.4826], ["C", 0.0, 0.8333, 0.4826], ["C", 0.0, 0.3333, 0.4826], ["Si", 0.1667, 0.6667, 0.4406], ["Si", 0.3333, 0.0, 0.4406], ["Si", 0.1667, 0.1667, 0.4406], ["Si", 0.3333, 0.5, 0.4406], ["Si", 0.5, 0.8333, 0.4406], ["Si", 0.5, 0.3333, 0.4406], ["Si", 0.6667, 0.6667, 0.4406], ["Si", 0.8333, 0.0, 0.4406], ["Si", 0.6667, 0.1667, 0.4406], ["Si", 0.8333, 0.5, 0.4406], ["Si", 0.0, 0.8333, 0.4406], ["Si", 0.0, 0.3333, 0.4406], ["C", 1.0, 0.5, 0.4268], ["C", 0.1667, 0.8333, 0.4268], ["C", 0.0, 0.0, 0.4268], ["C", 0.1667, 0.3333, 0.4268], ["C", 0.3333, 0.6667, 0.4268], ["C", 0.3333, 0.1667, 0.4268], ["C", 0.5, 0.5, 0.4268], ["C", 0.6667, 0.8333, 0.4268], ["C", 0.5, 1.0, 0.4268], ["C", 0.6667, 0.3333, 0.4268], ["C", 0.8333, 0.6667, 0.4268], ["C", 0.8333, 0.1667, 0.4268], ["Si", 1.0, 0.5, 0.3848], ["Si", 0.1667, 0.8333, 0.3848], ["Si", 0.0, 0.0, 0.3848], ["Si", 0.1667, 0.3333, 0.3848], ["Si", 0.3333, 0.6667, 0.3848], ["Si", 0.3333, 0.1667, 0.3848], ["Si", 0.5, 0.5, 0.3848], ["Si", 0.6667, 0.8333, 0.3848], ["Si", 0.5, 1.0, 0.3848], ["Si", 0.6667, 0.3333, 0.3848], ["Si", 0.8333, 0.6667, 0.3848], ["Si", 0.8333, 0.1667, 0.3848], ["C", 0.1667, 0.6667, 0.3708], ["C", 0.3333, 0.0, 0.3708], ["C", 0.1667, 0.1667, 0.3708], ["C", 0.3333, 0.5, 0.3708], ["C", 0.5, 0.8333, 0.3708], ["C", 0.5, 0.3333, 0.3708], ["C", 0.6667, 0.6667, 0.3708], ["C", 0.8333, 0.0, 0.3708], ["C", 0.6667, 0.1667, 0.3708], ["C", 0.8333, 0.5, 0.3708], ["C", 0.0, 0.8333, 0.3708], ["C", 0.0, 0.3333, 0.3708], ["H", 0.1667, 0.6667, 0.347], ["H", 0.3333, 0.0, 0.347], ["H", 0.1667, 0.1667, 0.347], ["H", 0.3333, 0.5, 0.347], ["H", 0.5, 0.8333, 0.347], ["H", 0.5, 0.3333, 0.347], ["H", 0.6667, 0.6667, 0.347], ["H", 0.8333, 0.0, 0.347], ["H", 0.6667, 0.1667, 0.347], ["H", 0.8333, 0.5, 0.347], ["H", 0.0, 0.8333, 0.347], ["H", 0.0, 0.3333, 0.347], ["Si", 0.0041, 0.5011, 0.0024], ["Si", 0.1704, 0.838, 0.9994], ["Si", 0.9988, 0.9971, 0.0002], ["Si", 0.1729, 0.3387, 0.9999], ["Si", 0.3362, 0.6703, 0.0005], ["Si", 0.3372, 0.1701, 0.9979], ["Si", 0.5079, 0.5089, 0.9984], ["Si", 0.6698, 0.8398, 0.0018], ["Si", 0.5047, 0.0126, 0.9975], ["Si", 0.6733, 0.3375, 0.0011], ["Si", 0.8396, 0.6686, 0.001], ["Si", 0.8403, 0.1677, 0.9978], ["C", 0.1697, 0.6708, 0.0138], ["C", 0.3366, 0.0044, 0.013], ["C", 0.1699, 0.1683, 0.0124], ["C", 0.3397, 0.5045, 0.0138], ["C", 0.5017, 0.8411, 0.0129], ["C", 0.5036, 0.3377, 0.0123], ["C", 0.673, 0.6721, 0.0139], ["C", 0.8358, 0.0027, 0.015], ["C", 0.6723, 0.1702, 0.013], ["C", 0.8373, 0.5025, 0.0157], ["C", 0.0047, 0.8342, 0.0143], ["C", 0.0044, 0.3353, 0.0142], ["Si", 0.167, 0.6675, 0.0558], ["Si", 0.3339, 0.0007, 0.0552], ["Si", 0.1674, 0.1667, 0.055], ["Si", 0.3345, 0.5005, 0.0555], ["Si", 0.5001, 0.8355, 0.0553], ["Si", 0.5, 0.3339, 0.0551], ["Si", 0.6679, 0.6675, 0.0558], ["Si", 0.8337, 0.0007, 0.056], ["Si", 0.6677, 0.1665, 0.0552], ["Si", 0.8338, 0.5002, 0.0567], ["Si", 0.0007, 0.8332, 0.0559], ["Si", 0.0002, 0.3329, 0.0557], ["C", 0.1667, 0.5, 0.0697], ["C", 0.3333, 0.8333, 0.0697], ["C", 0.1667, 1.0, 0.0697], ["C", 0.3333, 0.3333, 0.0697], ["C", 0.5, 0.6667, 0.0697], ["C", 0.5, 0.1667, 0.0697], ["C", 0.6667, 0.5, 0.0697], ["C", 0.8333, 0.8333, 0.0697], ["C", 0.6667, 1.0, 0.0697], ["C", 0.8333, 0.3333, 0.0697], ["C", 0.0, 0.6667, 0.0697], ["C", 0.0, 0.1667, 0.0697], ["Si", 0.1667, 0.5, 0.1118], ["Si", 0.3333, 0.8333, 0.1118], ["Si", 0.1667, 1.0, 0.1118], ["Si", 0.3333, 0.3333, 0.1118], ["Si", 0.5, 0.6667, 0.1118], ["Si", 0.5, 0.1667, 0.1118], ["Si", 0.6667, 0.5, 0.1118], ["Si", 0.8333, 0.8333, 0.1118], ["Si", 0.6667, 1.0, 0.1118], ["Si", 0.8333, 0.3333, 0.1118], ["Si", 0.0, 0.6667, 0.1118], ["Si", 0.0, 0.1667, 0.1118], ["C", 0.1667, 0.6667, 0.1258], ["C", 0.3333, 0.0, 0.1258], ["C", 0.1667, 0.1667, 0.1258], ["C", 0.3333, 0.5, 0.1258], ["C", 0.5, 0.8333, 0.1258], ["C", 0.5, 0.3333, 0.1258], ["C", 0.6667, 0.6667, 0.1258], ["C", 0.8333, 0.0, 0.1258], ["C", 0.6667, 0.1667, 0.1258], ["C", 0.8333, 0.5, 0.1258], ["C", 0.0, 0.8333, 0.1258], ["C", 0.0, 0.3333, 0.1258], ["Si", 0.1667, 0.6667, 0.1677], ["Si", 0.3333, 0.0, 0.1677], ["Si", 0.1667, 0.1667, 0.1677], ["Si", 0.3333, 0.5, 0.1677], ["Si", 0.5, 0.8333, 0.1677], ["Si", 0.5, 0.3333, 0.1677], ["Si", 0.6667, 0.6667, 0.1677], ["Si", 0.8333, 0.0, 0.1677], ["Si", 0.6667, 0.1667, 0.1677], ["Si", 0.8333, 0.5, 0.1677], ["Si", 0.0, 0.8333, 0.1677], ["Si", 0.0, 0.3333, 0.1677], ["C", 1.0, 0.5, 0.1815], ["C", 0.1667, 0.8333, 0.1815], ["C", 0.0, 0.0, 0.1815], ["C", 0.1667, 0.3333, 0.1815], ["C", 0.3333, 0.6667, 0.1815], ["C", 0.3333, 0.1667, 0.1815], ["C", 0.5, 0.5, 0.1815], ["C", 0.6667, 0.8333, 0.1815], ["C", 0.5, 1.0, 0.1815], ["C", 0.6667, 0.3333, 0.1815], ["C", 0.8333, 0.6667, 0.1815], ["C", 0.8333, 0.1667, 0.1815], ["Si", 1.0, 0.5, 0.2236], ["Si", 0.1667, 0.8333, 0.2236], ["Si", 0.0, 0.0, 0.2236], ["Si", 0.1667, 0.3333, 0.2236], ["Si", 0.3333, 0.6667, 0.2236], ["Si", 0.3333, 0.1667, 0.2236], ["Si", 0.5, 0.5, 0.2236], ["Si", 0.6667, 0.8333, 0.2236], ["Si", 0.5, 1.0, 0.2236], ["Si", 0.6667, 0.3333, 0.2236], ["Si", 0.8333, 0.6667, 0.2236], ["Si", 0.8333, 0.1667, 0.2236], ["C", 0.1667, 0.6667, 0.2376], ["C", 0.3333, 0.0, 0.2376], ["C", 0.1667, 0.1667, 0.2376], ["C", 0.3333, 0.5, 0.2376], ["C", 0.5, 0.8333, 0.2376], ["C", 0.5, 0.3333, 0.2376], ["C", 0.6667, 0.6667, 0.2376], ["C", 0.8333, 0.0, 0.2376], ["C", 0.6667, 0.1667, 0.2376], ["C", 0.8333, 0.5, 0.2376], ["C", 0.0, 0.8333, 0.2376], ["C", 0.0, 0.3333, 0.2376], ["H", 0.1667, 0.6667, 0.2613], ["H", 0.3333, 0.0, 0.2613], ["H", 0.1667, 0.1667, 0.2613], ["H", 0.3333, 0.5, 0.2613], ["H", 0.5, 0.8333, 0.2613], ["H", 0.5, 0.3333, 0.2613], ["H", 0.6667, 0.6667, 0.2613], ["H", 0.8333, 0.0, 0.2613], ["H", 0.6667, 0.1667, 0.2613], ["H", 0.8333, 0.5, 0.2613], ["H", 0.0, 0.8333, 0.2613], ["H", 0.0, 0.3333, 0.2613], ["O", 0.2368, 0.9864, 0.7393], ["N", 0.931, 0.5183, 0.8033], ["Al", 0.8905, 0.4024, 0.8358], ["Si", 0.1231, 0.4307, 0.8779], ["N", 0.7612, 0.1546, 0.7622], ["O", 0.8288, 0.169, 0.6449], ["Al", 0.9563, 0.7169, 0.6732], ["N", 0.3213, 0.6926, 0.8038], ["N", 0.8274, 0.9076, 0.7998], ["O", 0.5071, 0.0494, 0.961], ["O", 0.8583, 0.4904, 0.917], ["O", 0.4478, 0.9371, 0.7499], ["Al", 0.3797, 0.0474, 0.7647], ["Si", 0.6565, 0.4989, 0.7069], ["O", 0.0803, 0.9027, 0.8057], ["N", 0.336, 0.9894, 0.9125], ["O", 0.7506, 0.4147, 0.7189], ["N", 0.0322, 0.5177, 0.8638], ["Si", 0.4854, 0.2279, 0.6676], ["N", 0.0874, 0.2711, 0.8627], ["Si", 0.1791, 0.8446, 0.9271], ["Si", 0.1658, 0.0987, 0.7353], ["O", 0.2446, 0.0098, 0.8564], ["O", 0.3388, 0.8304, 0.8631], ["Si", 0.4426, 0.1265, 0.938], ["O", 0.8461, 0.643, 0.9643], ["Al", 0.7598, 0.8661, 0.8383], ["N", 0.3262, 0.8218, 0.7003], ["O", 0.513, 0.2089, 0.7492], ["O", 0.9761, 0.9688, 0.9653], ["Si", 0.473, 0.979, 0.7108], ["O", 0.7843, 0.2207, 0.8254], ["Al", 0.2689, 0.3479, 0.8471], ["Si", 0.8987, 0.5386, 0.8834], ["O", 0.3504, 0.1699, 0.961], ["O", 0.7847, 0.1175, 0.8785], ["O", 0.3324, 0.6768, 0.6451], ["N", 0.1317, 0.3253, 0.6484], ["O", 0.2648, 0.4116, 0.8061], ["Al", 0.5986, 0.6925, 0.941], ["O", 0.4491, 0.1031, 0.6923], ["O", 0.3345, 0.4861, 0.6945], ["Si", 0.7952, 0.5559, 0.7956], ["O", 0.3353, 0.674, 0.9648], ["N", 0.7571, 0.7988, 0.9167], ["O", 0.4961, 0.9745, 0.6443], ["O", 0.0633, 0.8692, 0.6961], ["Al", 0.2662, 0.6756, 0.8434], ["Si", 0.9482, 0.8738, 0.782], ["N", 0.548, 0.5003, 0.7347], ["N", 0.8574, 0.1552, 0.9607], ["O", 0.8226, 0.9354, 0.7046], ["O", 0.6229, 0.2788, 0.6444], ["O", 0.0155, 0.6224, 0.7004], ["O", 0.4398, 0.636, 0.916], ["N", 0.9629, 0.444, 0.749], ["O", 0.5194, 0.5703, 0.8017], ["N", 0.3257, 0.1814, 0.6489], ["Al", 0.6651, 0.0066, 0.6631], ["O", 0.1762, 0.6971, 0.9167], ["O", 0.979, 0.4674, 0.6421], ["N", 0.6547, 0.8258, 0.6522], ["O", 0.0151, 0.9891, 0.7541], ["Si", 0.4419, 0.5676, 0.7243], ["N", 0.8974, 0.6908, 0.7706], ["O", 0.9301, 0.3443, 0.6905], ["O", 0.0484, 0.8621, 0.9119], ["Si", 0.2236, 0.0271, 0.822], ["Si", 0.6772, 0.1021, 0.8523], ["Si", 0.7224, 0.7889, 0.6874], ["Si", 0.578, 0.5523, 0.8344], ["O", 0.5286, 0.5368, 0.9628], ["O", 0.8991, 0.9282, 0.8668], ["Al", 0.0272, 0.2635, 0.9413], ["O", 0.978, 0.2068, 0.729], ["Si", 0.0052, 0.6023, 0.7708], ["O", 0.1776, 0.3509, 0.9639], ["O", 0.124, 0.4276, 0.9144], ["N", 0.5329, 0.1189, 0.8619], ["N", 0.6445, 0.0356, 0.7017], ["O", 0.2088, 0.1767, 0.8207], ["N", 0.2712, 0.2383, 0.7619], ["O", 0.7601, 0.405, 0.8637], ["N", 0.007, 0.2281, 0.7891], ["O", 0.474, 0.5104, 0.6441], ["O", 0.174, 0.8468, 0.9628], ["Al", 0.9454, 0.1097, 0.8806], ["O", 0.5341, 0.2619, 0.9147], ["Al", 0.8423, 0.9792, 0.9446], ["Si", 0.8931, 0.8128, 0.8966], ["N", 0.1612, 0.8395, 0.6473], ["Al", 0.1505, 0.0152, 0.6697], ["Al", 0.5712, 0.2979, 0.8774], ["O", 0.0053, 0.9888, 0.6455], ["Al", 0.8078, 0.0805, 0.7995], ["N", 0.4737, 0.4148, 0.8585], ["Al", 0.4762, 0.349, 0.7598], ["Al", 0.4658, 0.5957, 0.8807], ["Al", 0.7978, 0.0641, 0.7241], ["Al", 0.2592, 0.6033, 0.9316], ["O", 0.7385, 0.5908, 0.8253], ["O", 0.6682, 0.9682, 0.831], ["N", 0.2947, 0.5367, 0.8616], ["N", 0.7696, 0.6616, 0.6925], ["Si", 0.1725, 0.2483, 0.7908], ["O", 0.6075, 0.6991, 0.8532], ["O", 0.855, 0.6498, 0.6416], ["Si", 0.8458, 0.4979, 0.9527], ["N", 0.1886, 0.1544, 0.7001], ["Si", 0.3728, 0.5753, 0.7918], ["Si", 0.9797, 0.3297, 0.6575], ["Si", 0.9491, 0.2732, 0.7585], ["Al", 0.2565, 0.3075, 0.6758], ["Al", 0.4503, 0.6325, 0.6657], ["O", 0.6606, 0.4069, 0.7804], ["O", 0.9899, 0.4981, 0.9653], ["Al", 0.1625, 0.8113, 0.7181], ["O", 0.6999, 0.3579, 0.9646], ["N", 0.3728, 0.6065, 0.7541], ["Si", 0.925, 0.4596, 0.7127], ["O", 0.9841, 0.113, 0.9173], ["O", 0.359, 0.0509, 0.8019], ["O", 0.5475, 0.7104, 0.7013], ["O", 0.6691, 0.8464, 0.965], ["O", 0.1595, 0.7231, 0.7554], ["Al", 0.7007, 0.2895, 0.7561], ["Si", 0.367, 0.9845, 0.8752], ["Al", 0.3134, 0.8261, 0.6607], ["O", 0.5337, 0.3749, 0.6858], ["O", 0.8787, 0.6757, 0.8764], ["Al", 0.337, 0.7536, 0.7647]]}, "definitions": "The barrier for holes is the channel's valence edge less the insulator's, and that for electrons is the insulator's conduction edge less the channel's. By our own rule, the glass's valence edge passes over one filled level for every 20 anions, which in oxides usually puts it 0.2 to 0.7 eV under the highest, and with nitrogen can put it further. Its conduction edge passes over up to as many empty levels that are spread over fewer than ten atoms.", "run_times": ["r²SCAN and HSE06 on the channel's crystal (8 atoms): 8 s on 16 vCPUs (Intel Xeon).", "melt, quench and vibrations of the glass with PET-MAD, 6 runs (126 atoms): 1,967 to 2,327 s each on 4 vCPUs (Intel Xeon).", "r²SCAN relaxation of the glass in the DFT code, 6 runs (126 atoms): 115 to 253 s each on 16 vCPUs (AMD EPYC, Intel Xeon).", "levels of the glass in the DFT code, once with HSE06 and twice with dielectric-dependent PBE0, 6 runs (126 atoms): 173 to 290 s each on 16 vCPUs (AMD EPYC, Intel Xeon).", "melt and quench of the insulator on the channel with PET-MAD, 10 runs (299 atoms): 778 to 2,802 s each on 16 vCPUs (AMD EPYC, Intel Xeon).", "r²SCAN relaxation of the stack in the DFT code, 10 runs (395 atoms): 157 to 637 s each on 16 vCPUs (AMD EPYC, Intel Xeon)."]}